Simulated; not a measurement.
{"formula": "Mg3SeS2", "space_group": "Immm", "property": "point defect", "of": {"defect": "N on Se's site"}, "method": {"name": "HSE06 supercell at one k-point, with the atoms held where r²SCAN left them after a search in PBEsol, and corrected for its size", "program": "VASP 6.6.1, with our DFT code for the band gap and the permittivities, and pydefect 0.10.1 for the correction", "known_error": "Only two deep acceptors' levels were checked, which were 0.06 and 0.13 eV deeper than measured; it binds localised holes less deeply than our study in r²SCAN, by up to 2 eV in the widest gaps."}, "notes": ["Charges from +1 to −1 were calculated, in a supercell of 54 atoms whose images lie 11.2 Å apart. There, at one mean-value k-point, away from Γ, VASP relaxed nine defect structures with PBEsol, and then, with r²SCAN, the best at each charge that the defect held. A relaxation stops, often at its first step in the second functional, once it is predicted to gain under 4 meV more in the first or 8 meV in the second, and that gain is counted. One that runs out of steps may have up to 50 meV left. The size correction (after Kumagai and Oba) uses a static permittivity of 15.5 to 17.0 by axis.", "Only the nearest neighbours are listed, so longer bonds may be left out.", "The remaining notes are on the crystal's structure and ground state.", "The gap in r²SCAN is typically 20 to 30% too narrow, by our tests."], "caution": "Some of these results are doubtful; see the notes after them.", "structure": {"cell": {"a": 3.74, "b": 5.302, "c": 11.236}, "sites": [["Mg", "2a", 0, 0, 0], ["Mg", "4i", 0, 0, 0.3254], ["Se", "2d", 0.5, 0, 0.5], ["S", "4j", 0.5, 0, 0.1665]], "relaxed_in": "r²SCAN", "starting_structure": "a calculated one from the Alexandria database"}, "values": {"host_band_gap_eV": 3.22, "stable_charges": [0, -1], "further_charges_may_be_stable": true, "transition_levels": [{"charges": "0/-1", "above_valence_band_eV": 0.37, "below_conduction_band_eV": 2.85}]}, "ground_state": {"method": "r²SCAN", "program": "our DFT code", "energy_above_hull_meV_per_atom": 15, "magnetic_order": "none"}, "notes_on_the_results": {"notes": ["VASP then ran HSE06 on two of the defect's structures and on the perfect cell, with the atoms held. Those are the states that were stable in r²SCAN or might become so, and the hybrid hasn't tested any other charge. The valence-band top is the perfect cell's highest level, moved by r²SCAN's step from its k-point to the true top, and the gap of 3.2 eV is HSE06's by our DFT code.", "As the Fermi level rises through the gap, the defect's charge goes from 0 to −1. (0/−1) lies 0.37 eV above the valence-band top and 2.85 eV below the conduction-band bottom. No positive state was found to be stable in the gap (but no starting structure put a second hole into the first one's distortion).", "Counting from the valence-band top, the study from r²SCAN's energies, in the same gap, has (0/−1) at 0.60 eV. That study's energy at a charge of 0 isn't plain r²SCAN's, whose self-interaction tends to spread a carrier. The trapped hole's energy is taken from its orbital, as calculated in the same structure without that carrier.", "At a charge of −1, it has 6 Mg at 2.26 Å, where Se had 6 Mg at 2.65 to 2.71 Å. At a charge of 0, with one unpaired electron and 79% of the atoms' spin on one N, it has 6 Mg at 2.27 to 2.79 Å, where Se had 6 Mg at 2.65 to 2.71 Å.", "With self-interaction taken out, the study in r²SCAN traps a hole 0.60 eV from the valence-band top, at a charge of 0. Methods can differ by half an eV or more on such a carrier, even on one structure.", "HSE06 often makes so wide a gap too narrow, by a few tenths of an eV or, in the widest, by over 2 eV, so levels may lie further from one edge or both than is given, and one just inside the true gap may be missed."]}, "run_times": {"this_property": ["Our DFT code, r²SCAN single point (6 atoms, 72 k-points): 7 s on 4 vCPUs (AMD EPYC).", "Our DFT code, HSE06 single point with band energies (6 atoms, 72 k-points, bands at 1 k-point): 22 s on 16 vCPUs (AMD EPYC).", "Our DFT code, r²SCAN single point with band energies (6 atoms, 243 k-points, bands at 4 k-points): 10 s on 4 vCPUs (AMD EPYC).", "Our DFT code, r²SCAN DFPT Γ-point phonons, permittivity and Born charges with their ground state (6 atoms, 135 k-points, further k-points of its own for the field's response): 13 s on 16 vCPUs (AMD EPYC).", "pydefect, finite-size charge corrections, 17 runs: 2 to 3 s each on 4 vCPUs, summing to 42 s.", "Its runs, timed or not, include those on the perfect crystal, and the semilocal search for the defect's structures."]}}